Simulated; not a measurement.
{"formula": "RbCuIn2Br8", "space_group": "R-3", "property": "spin–orbit splittings at the band edges", "method": {"name": "r²SCAN with spin–orbit coupling", "program": "dft", "known_error": "In our tests on 11 semiconductors with no atom heavier than tellurium, r²SCAN's split-off energies were typically 5% under the measured ones (in Carrier and Wei, arXiv:cond-mat/0403409), while its gaps are usually too narrow, and its spin splittings have had only one test against measurement (Sakano et al., arXiv:1205.3005)."}, "notes": ["The bands, and so the gap, were made self-consistent with spin–orbit coupling, with no atom moved.", "The crystal has an inversion, which with time reversal keeps every level twofold, so no band's spins are split.", "Coordinates of k are in the reciprocal axes of the conventional cell.", "The remaining notes are on the crystal's structure and ground state.", "r²SCAN binds monovalent Cu in halides too weakly against divalent Cu and the metal, by 0.3 to 0.5 eV for each Cu atom in our tests against measurement. So it makes the real CuCl, CuBr and CuI unstable, and halides with less Cu too stable.", "r²SCAN+rVV10 puts Cu's and Ag's filled d levels too high, so such a compound's gap is typically 1 to 2 eV too narrow, and can close."], "values": {"r²SCAN_gap_without_the_coupling_eV": 1.31, "r²SCAN_gap_with_the_coupling_eV": 1.29, "valence_top_at": "zone-boundary point k = (0, 0, 1.5)", "conduction_bottom_at": "Γ", "valence_spin_splitting_meV": 0, "valence_spin_splitting_coefficient_α_eV_Å": 0, "conduction_spin_splitting_meV": 0, "conduction_spin_splitting_coefficient_α_eV_Å": 0}, "structure": {"cell": {"a": 6.736, "c": 28.432}, "sites": [["Rb", "3a", 0, 0, 0], ["Cu", "3b", 0, 0, 0.5], ["In", "6c", 0, 0, 0.2447], ["Br", "6c", 0, 0, 0.3335], ["Br", "18f", -0.0015, 0.3612, 0.2205]], "relaxed_in": "r²SCAN+rVV10", "starting_structure": "a calculated one from the Alexandria database"}, "ground_state": {"method": "r²SCAN+rVV10", "program": "dft", "energy_above_hull_meV_per_atom": 58, "magnetic_order": "none"}, "notes_on_the_results": {"notes": ["Without the coupling, neither edge is a threefold level that lies clear of the other bands, so no split-off energy is given."]}, "run_times": {"this_property": ["r²SCAN single point, 2 runs (12 atoms): 10 s (32 k-points) and 20 s (108 k-points) on 4 vCPUs (Intel Xeon).", "r²SCAN single point with band energies (12 atoms, 32 k-points, bands at 51 k-points): 10 s on 16 vCPUs (Intel Xeon).", "r²SCAN single point with band energies (12 atoms, 32 k-points, bands at 6 k-points): 11 s on 4 vCPUs (Intel Xeon).", "r²SCAN+SOC single point with band energies (12 atoms, 32 k-points, with a search for the band edges over many further k-points): 15 s on 16 vCPUs (Intel Xeon).", "Together these used 9.4 vCPU-minutes."]}}